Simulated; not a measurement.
{"formula": "La3Rh2Pd2Ge4", "space_group": "Immm", "property": "relaxed structure and formation energy", "method": {"name": "r²SCAN", "program": "dft", "known_error": "On alloys and other crystals with few anions or none in our tests, it missed measured formation enthalpies by 0.05 eV per atom and volumes by 1.5% on average. Its competing phases and elements may have used any of our builds. Put on one zero, their energies agreed within 0.13 meV per atom in nine of ten, but about one magnetic run in fifty ended in another state."}, "notes": ["A learned potential took the relaxation's first steps, and DFT finished it. No distortion of lower symmetry was looked for, except any that an order of spins or orbitals brings, so the crystal may be unstable against one.", "The hull is built from a list of measured and predicted phases of these elements, in the same method. Most of those were relaxed by a learned potential and then loosely by DFT, which in a few left the potential's cell as it was.", "In our tests the cohesive energies of 22 transition metals missed by 0.4 eV per atom on average, and a compound carries its elements' errors in proportion.", "The states at the Fermi level are averaged over about 0.1 eV.", "A label such as La1 counts that element's sites, in the structure's order.", "The formation energy is relative to double hcp La, fcc Rh, fcc Pd (ferromagnetic in r²SCAN, unlike the real metal; the moments lower that metal by about 10 meV per Pd atom) and diamond Ge.", "Our list of phases has no other structure of this formula, so none was compared."], "structure": {"cell": {"a": 4.166, "b": 4.338, "c": 25.377}, "sites": [["La", "2a", 0, 0, 0], ["La", "4j", 0.5, 0, 0.3526], ["Rh", "4i", 0, 0, 0.2502], ["Pd", "4j", 0.5, 0, 0.0997], ["Ge", "4i", 0, 0, 0.4505], ["Ge", "4j", 0.5, 0, 0.1991]], "relaxed_in": "r²SCAN", "before_relaxation": {"source": "a calculated one from the Open Quantum Materials Database", "space_group": "Immm", "cell": {"a": 4.16, "b": 4.362, "c": 25.577}, "sites": [["La", "2a", 0, 0, 0], ["La", "4j", 0.5, 0, 0.3525], ["Rh", "4i", 0, 0, 0.2507], ["Pd", "4j", 0.5, 0, 0.0993], ["Ge", "4i", 0, 0, 0.4506], ["Ge", "4j", 0.5, 0, 0.1984]]}}, "values": {"formation_energy_eV_per_atom": -1.017, "energy_above_hull_meV_per_atom": 0, "cohesive_energy_eV_per_atom": 5.23, "band_gap_eV": 0.0, "states_at_fermi_level_per_eV_per_atom": 0.59, "unenhanced_sommerfeld_coefficient_mJ_per_K2_per_mol_of_atoms": 1.38, "density_g_per_cm3": 8.15, "volume_Å3_per_atom": 20.85, "magnetic_order": "none", "dimensions_of_bonding": 3, "is_polar": false, "nearest_neighbours_Å": {"Rh–Ge": 2.45, "Ge–Ge": 2.51, "Pd–Ge": 2.51, "La–Ge": 3.24}, "neighbours": {"La1": "8 Ge at 3.26 Å and 4 Pd at 3.28 Å", "La2": "6 Ge (2 at 3.24 and 4 at 3.28 Å), 4 Pd at 3.24 Å and 4 Rh (2 at 3.33 and 2 at 3.39 Å) [1 more Ge at 3.90 Å]", "Rh": "4 Ge (2 at 2.45 and 2 at 2.52 Å), 4 Rh at 3.01 Å and 4 La (2 at 3.33 and 2 at 3.39 Å)", "Pd": "3 Ge (2 at 2.51 and 1 at 2.52 Å) and 6 La (4 at 3.24 and 2 at 3.28 Å)", "Ge1": "1 Ge at 2.51 Å, 2 Pd at 2.51 Å and 6 La (2 at 3.24 and 4 at 3.26 Å)", "Ge2": "4 Rh (2 at 2.45 and 2 at 2.52 Å), 1 Pd at 2.52 Å and 4 La at 3.28 Å [1 more La at 3.90 Å]"}, "lowest_mixture_of_other_formulas": [{"formula": "LaPdGe", "space_group": "Pnma", "share_of_atoms": 0.545, "formation_energy_eV_per_atom": -1.019, "structure_is_by_analogy": true}, {"formula": "LaRh2Ge2", "space_group": "I4/mmm", "share_of_atoms": 0.455, "formation_energy_eV_per_atom": -0.967, "structure_is_from": "the Materials Project"}], "energy_above_that_mixture_meV_per_atom": -22}, "notes_on_the_results": {"notes": ["The relaxed crystal is itself among the listed phases, one from OQMD.", "No lower state came from starting with parallel or opposed spins."]}, "run_times": {"relaxation_and_ground_state": ["The learned potential PET-MAD, first guess at the structure, which DFT may not use (11 atoms): 12 s on 4 vCPUs (AMD EPYC).", "r²SCAN single point, 8 runs (11 atoms): from 16 s (144 k-points, light settings) to 41 s (400 k-points) on 4 vCPUs (AMD EPYC), summing to 3.4 min.", "r²SCAN single point, 4 runs (22 atoms, spin-polarised, light settings): from 17 s to 28 s (both of those: 72 k-points) on 16 vCPUs (AMD EPYC), summing to 94 s.", "r²SCAN relaxation (11 atoms, 200 k-points, 5 steps): 14 s on 16 vCPUs (AMD EPYC).", "r²SCAN single point with band energies (11 atoms, 200 k-points, bands at 174 k-points): 18 s on 16 vCPUs (AMD EPYC).", "Together these used 48 vCPU-minutes."]}}